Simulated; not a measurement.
{"formula": "GaAs", "crystal": "GaAs", "space_group": "F-43m", "property": "how much a point defect lowers the lattice thermal conductivity", "of": {"defect": "V on Ga's site", "site": "4a (0, 0, 0)", "charge": 0, "unpaired_electrons": 2, "guest's_distance_from_that_site_in_r²SCAN_Å": 0.0, "masses_amu": {"V": 50.9, "Ga": 69.7}, "1e20_per_cm3_as_percent_of_the_atoms": 0.23}, "series": ["Defects on Ga's site in GaAs, at a charge of 0, as scatterers of heat", "V on Ga's site in GaAs, at each charge, as a scatterer of heat", "V on Ga's site in different crystals, at a charge of 0, as a scatterer of heat"], "method": {"programs": "VASP 6.6.1 for the forces, phono3py 4.13 for three-phonon scattering and the Boltzmann equation, FourPhonon 1.3 for four-phonon scattering, and our own scripts for the sum over the three lowest branches, isotope scattering (by Tamura's formula), relaxations, force constants and T-matrix", "steps": ["The defect's spin and starting structure were taken from a separate search of ours in VASP, among several structures. By that search's energies in r²SCAN, set against HSE06's band edges, this is its stable charge for Fermi levels from 0 to 1.34 eV above the valence-band top, in a gap of 1.36 eV.", "It was relaxed in r²SCAN in supercells of 64 and 216 sites, and from r²SCAN's structure in HSE06 and in PBEsol in 64, each at that method's own lattice constants, with its spin held. Since one k-point can distort a defect in the small supercell, r²SCAN relaxed it there with 4 symmetric ones, and the force that one alone then leaves was taken out of the other two methods' relaxations. Its distances and stretching constants are given for the large supercell in r²SCAN, and for the small one in the other two. ", "In each of those, force constants were calculated for the guest and its first neighbours, and for any far-moved or spin-bearing atoms and their neighbours, by moves of ±0.02 Å, with symmetry used for equivalent atoms. In r²SCAN's small supercell that was done for the nearest 17 atoms, out to about the second neighbours, and every method takes the outer ones' part from there. HSE06 and PBEsol take the change from the small supercell to the large one from r²SCAN. Further out, to about 11 Å, the change in the force constants comes from the defect's strain and the pure crystal's third-order constants.", "Each phonon's rate of scattering is the T-matrix's, which holds to all orders for one defect in an endless crystal (after Mingo and others, 2010). It's averaged over the defect's orientations, multiplied by the concentration, and added to the phonon's other rates. A rate that is given for a frequency is a weighted mean over the phonons within about 12% of it, each scaled to it as the fourth power (or within about 20% and as the square, for the pure crystal's). So near a sharp resonance it can be far from the rate at that very frequency. Mass and bonds interfere, so their separate parts don't add up to the whole. A resonance here is a frequency at which one scattering channel's phase shift rises through an odd multiple of π/2, where that channel scatters as strongly as it can. It may be sharp or very broad, and is counted only if the shift goes on by at least 0.1π before it falls back. The shifts are found with the crystal's spectrum smoothed over about 0.2% of its highest frequency, so a resonance that needs a sharper feature of that spectrum, such as a flat band's edge, isn't counted. In 200 tests on coarser grids of frequencies and wavevectors, 96% gave the same result within 3%. In the others the lowest resonance moved by up to 60%, or was found on only one grid.", "The pure crystal was relaxed in each method, at 0 K and with no thermal expansion. HSE06's was relaxed in r²SCAN with the hybrid's change in the forces and stress added, as found in a supercell of 64 atoms.", "Its harmonic force constants come from moving each atom by ±0.02 Å, in r²SCAN in a supercell of 216 atoms. HSE06's and PBEsol's are those, plus the method's own difference from r²SCAN in 64 atoms. Each supercell has one k-point, away from Γ, and a cutoff of 420 eV. The host's Ga has its d shell in the PAW core. The dipoles' long-range part has VASP's Born charges in PBEsol, and the electronic permittivity in r²SCAN from our DFT code. It's multiplied by 1.01 in HSE06 and 0.88 in PBEsol, as fitted to their distant force constants.", "Its third- and fourth-order constants were fitted to the forces in small, randomly shaken supercells, in r²SCAN and in PBEsol. HSE06 has no fit of its own. It takes r²SCAN's, with the third order multiplied by 1.03, the ratio of the two methods' cubic forces in one shaken supercell.", "The conductivity is the lattice's alone, with three-phonon, four-phonon and natural isotope scattering, and is a mean over directions unless one is named. Relaxation times were summed over a mesh of 29,791 wavevectors, except in the three lowest branches, which our own script summed over 6,000 distinct ones that crowd towards Γ. There the three- and four-phonon rates are interpolated, with the three-phonon ones near Γ calculated on meshes two and four times as fine. For longer waves than were calculated, both are taken to fall as the square of the frequency. What the full solution of the Boltzmann equation adds to the relaxation times' result was taken from a mesh of 9,261 wavevectors, and the tunnelling between branches was added."], "known_error": "This method missed our pass mark against measurements at 300 K. For 11 impurities that give few free carriers, r²SCAN's added thermal resistivity is typically off by a factor of 1.6, either way, where the mark was 1.5. The worst three are off by 2.5 to 3, and the conductivity itself typically by 22%. Of 21 pairs of their samples that differ clearly, 15 are in the right order. A twelfth impurity gave no result. The change in the force constants is cut off beyond the nearest atoms, in every method alike. Against r²SCAN's own forces for a frozen sound wave, on ten dopants, that put the bonds' part of the scattering off by about 10% in the middle of the acoustic band, and by a typical factor of 1.5 (2.7 at worst) at the lowest frequencies tested, either way. Against published calculations of 12 defects, r²SCAN's added resistivity is within 40% for nine. For three shallow dopants it's about two to four times smaller than theirs, which we haven't explained."}, "results": {"r²SCAN": {"mean_conductivity_at_300_K_W_per_m_K": {"pure": 43.2, "1e17 per cm³": 43.1, "1e18 per cm³": 43.0, "1e19 per cm³": 41.9, "1e20 per cm³": 34.5, "1e21 per cm³": 18.2}, "defects_per_cm3_that_lower_it_by": {"a tenth": 4e+19, "half": 6.1e+20}, "with_1e20_defects_per_cm3": {"fall_at_300_K_percent": 20, "added_thermal_resistivity_at_300_K_m_K_per_kW": 5.8, "conductivity_at_300_K_with_part_of_the_scattering_W_per_m_K": {"the change of mass alone": 41.7, "the change of the bonds alone": 35.0}, "other_conductivities_W_per_m_K": {"at 200 K": {"pure": 70.5, "with_defects": 50.9}, "at 400 K": {"pure": 30.7, "with_defects": 26.0}, "at 600 K": {"pure": 19.0, "with_defects": 17.1}, "with boundaries that limit free paths to 20 nm, at 300 K": {"pure": 7.19, "with_defects": 6.59}, "with boundaries that limit free paths to 100 nm, at 300 K": {"pure": 16.6, "with_defects": 14.0}, "with boundaries that limit free paths to 1000 nm, at 300 K": {"pure": 31.2, "with_defects": 24.6}}, "below_which_half_of_the_heat_is_carried_by_relaxation_times_at_300_K": {"frequency_THz": {"pure": 1.8}, "free_path_nm": {"pure": 190}}, "mean_scattering_rates_of_phonons_at_300_K_per_ns": {"0.5 THz": {"by_the_defects": 0.021, "by_their_mass_alone": 0.0008, "by_their_bonds_alone": 0.02, "in_the_pure_crystal": 2.2}, "1 THz": {"by_the_defects": 0.42, "by_their_mass_alone": 0.015, "by_their_bonds_alone": 0.4, "in_the_pure_crystal": 4.8}, "1.5 THz": {"by_the_defects": 3.2, "by_their_mass_alone": 0.11, "by_their_bonds_alone": 3.0, "in_the_pure_crystal": 9.0}, "2 THz": {"by_the_defects": 17, "by_their_mass_alone": 0.81, "by_their_bonds_alone": 16, "in_the_pure_crystal": 30}, "3 THz": {"by_the_defects": 17, "by_their_mass_alone": 3.9, "by_their_bonds_alone": 16, "in_the_pure_crystal": 49}, "4 THz": {"by_the_defects": 2.2, "by_their_mass_alone": 0.63, "by_their_bonds_alone": 1.6, "in_the_pure_crystal": 85}}}, "lowest_resonance": "none up to 4.7 THz, below which over 90% of the pure crystal's heat is carried", "the_guest's_neighbours": [{"to": "4 As", "distance_Å": 2.46, "stretching_constant_eV_per_Å2": 7.0}], "Ga's_neighbours_in_the_pure_crystal": [{"to": "4 As", "distance_Å": 2.46, "stretching_constant_eV_per_Å2": 5.9}], "principal_stiffnesses_against_moving_that_atom_alone_eV_per_Å2": {"V": [11.8, 11.8, 11.8], "Ga in the pure crystal": [9.6, 9.6, 9.6]}}, "HSE06": {"mean_conductivity_at_300_K_W_per_m_K": {"pure": 46.9, "1e17 per cm³": 46.9, "1e18 per cm³": 46.8, "1e19 per cm³": 45.4, "1e20 per cm³": 36.9, "1e21 per cm³": 19.0}, "defects_per_cm3_that_lower_it_by": {"a tenth": 3.6e+19, "half": 5.5e+20}, "with_1e20_defects_per_cm3": {"fall_at_300_K_percent": 21, "added_thermal_resistivity_at_300_K_m_K_per_kW": 5.8, "conductivity_at_300_K_with_part_of_the_scattering_W_per_m_K": {"the change of mass alone": 45.3, "the change of the bonds alone": 37.1}, "other_conductivities_W_per_m_K": {"at 200 K": {"pure": 76.5, "with_defects": 54.1}, "at 400 K": {"pure": 33.4, "with_defects": 27.9}, "at 600 K": {"pure": 20.8, "with_defects": 18.5}, "with boundaries that limit free paths to 20 nm, at 300 K": {"pure": 7.42, "with_defects": 6.79}, "with boundaries that limit free paths to 100 nm, at 300 K": {"pure": 17.3, "with_defects": 14.5}, "with boundaries that limit free paths to 1000 nm, at 300 K": {"pure": 33.3, "with_defects": 25.9}}, "below_which_half_of_the_heat_is_carried_by_relaxation_times_at_300_K": {"frequency_THz": {"pure": 1.8}, "free_path_nm": {"pure": 220}}, "mean_scattering_rates_of_phonons_at_300_K_per_ns": {"0.5 THz": {"by_the_defects": 0.023, "by_their_mass_alone": 0.00075, "by_their_bonds_alone": 0.022, "in_the_pure_crystal": 1.9}, "1 THz": {"by_the_defects": 0.45, "by_their_mass_alone": 0.014, "by_their_bonds_alone": 0.44, "in_the_pure_crystal": 4.4}, "1.5 THz": {"by_the_defects": 3.3, "by_their_mass_alone": 0.1, "by_their_bonds_alone": 3.2, "in_the_pure_crystal": 7.9}, "2 THz": {"by_the_defects": 18, "by_their_mass_alone": 0.73, "by_their_bonds_alone": 19, "in_the_pure_crystal": 27}, "3 THz": {"by_the_defects": 16, "by_their_mass_alone": 4.1, "by_their_bonds_alone": 17, "in_the_pure_crystal": 50}, "4 THz": {"by_the_defects": 2.2, "by_their_mass_alone": 0.62, "by_their_bonds_alone": 1.7, "in_the_pure_crystal": 70}}}, "lowest_resonance": "none up to 4.8 THz, below which over 90% of the pure crystal's heat is carried", "the_guest's_neighbours": [{"to": "4 As", "distance_Å": 2.47, "stretching_constant_eV_per_Å2": 7.1}], "Ga's_neighbours_in_the_pure_crystal": [{"to": "4 As", "distance_Å": 2.45, "stretching_constant_eV_per_Å2": 6.1}], "principal_stiffnesses_against_moving_that_atom_alone_eV_per_Å2": {"V": [11.7, 11.7, 11.7], "Ga in the pure crystal": [10.0, 10.0, 10.0]}}, "PBEsol": {"mean_conductivity_at_300_K_W_per_m_K": {"pure": 36.9, "1e17 per cm³": 36.9, "1e18 per cm³": 36.8, "1e19 per cm³": 35.5, "1e20 per cm³": 28.4, "1e21 per cm³": 15.4}, "defects_per_cm3_that_lower_it_by": {"a tenth": 3.1e+19, "half": 5.6e+20}, "with_1e20_defects_per_cm3": {"fall_at_300_K_percent": 23, "added_thermal_resistivity_at_300_K_m_K_per_kW": 8.1, "conductivity_at_300_K_with_part_of_the_scattering_W_per_m_K": {"the change of mass alone": 36.0, "the change of the bonds alone": 28.7}, "other_conductivities_W_per_m_K": {"at 200 K": {"pure": 61.0, "with_defects": 42.0}, "at 400 K": {"pure": 26.2, "with_defects": 21.5}, "at 600 K": {"pure": 16.1, "with_defects": 14.1}, "with boundaries that limit free paths to 20 nm, at 300 K": {"pure": 6.14, "with_defects": 5.5}, "with boundaries that limit free paths to 100 nm, at 300 K": {"pure": 13.6, "with_defects": 11.1}, "with boundaries that limit free paths to 1000 nm, at 300 K": {"pure": 25.8, "with_defects": 19.4}}, "below_which_half_of_the_heat_is_carried_by_relaxation_times_at_300_K": {"frequency_THz": {"pure": 1.6}, "free_path_nm": {"pure": 250}}, "mean_scattering_rates_of_phonons_at_300_K_per_ns": {"0.5 THz": {"by_the_defects": 0.035, "by_their_mass_alone": 0.00099, "by_their_bonds_alone": 0.034, "in_the_pure_crystal": 1.9}, "1 THz": {"by_the_defects": 0.79, "by_their_mass_alone": 0.02, "by_their_bonds_alone": 0.76, "in_the_pure_crystal": 5.0}, "1.5 THz": {"by_the_defects": 7.5, "by_their_mass_alone": 0.17, "by_their_bonds_alone": 7.2, "in_the_pure_crystal": 11}, "2 THz": {"by_the_defects": 31, "by_their_mass_alone": 1.3, "by_their_bonds_alone": 30, "in_the_pure_crystal": 44}, "3 THz": {"by_the_defects": 24, "by_their_mass_alone": 4.6, "by_their_bonds_alone": 27, "in_the_pure_crystal": 70}, "4 THz": {"by_the_defects": 2.6, "by_their_mass_alone": 0.67, "by_their_bonds_alone": 2.4, "in_the_pure_crystal": 130}}}, "lowest_resonance": "none up to 4.3 THz, below which over 90% of the pure crystal's heat is carried", "the_guest's_neighbours": [{"to": "4 As", "distance_Å": 2.43, "stretching_constant_eV_per_Å2": 7.2}], "Ga's_neighbours_in_the_pure_crystal": [{"to": "4 As", "distance_Å": 2.46, "stretching_constant_eV_per_Å2": 5.9}], "principal_stiffnesses_against_moving_that_atom_alone_eV_per_Å2": {"V": [11.9, 11.9, 11.9], "Ga in the pure crystal": [9.3, 9.3, 9.3]}}}, "agreement": "At 300 K, 1e20 of these defects per cm³ lower the mean conductivity by 20% in r²SCAN, 21% in HSE06 and 23% in PBEsol. So the methods roughly agree on the added resistivity, whose largest value is 1.40 times the smallest. Beside that of the Ga that it replaces, the guest's mean stiffness is 23% higher in r²SCAN, 17% higher in HSE06 and 27% higher in PBEsol. In every method the change of the bonds alone scatters more than that of mass. None of them has a resonance in the range that was searched.", "structure": {"host": {"cell_in_Å": {"r²SCAN": {"a": 5.672}, "HSE06": {"a": 5.667}, "PBEsol": {"a": 5.683}}, "sites_in_r²SCAN": [["Ga", "4a", 0.0, 0.0, 0.0], ["As", "4c", 0.25, 0.25, 0.25]], "starting_structure": "a measured one from the Crystallography Open Database"}, "the_guest's_place_in_r²SCAN_as_fractions_of_the_cell": [0.0, 0.0, 0.0], "nearby_atoms_in_r²SCAN_in_Å_from_the_guest_with_x_along_a_and_y_in_the_plane_of_a_and_b": [["V", 0.0, 0.0, 0.0], ["As", 1.42, 1.42, 1.42], ["As", -1.42, -1.42, 1.42], ["As", -1.42, 1.42, -1.42], ["As", 1.42, -1.42, -1.42], ["Ga", 2.84, 2.84, 0.0], ["Ga", -2.84, -2.84, 0.0], ["Ga", -2.84, 0.0, -2.84], ["Ga", 0.0, 2.84, -2.84], ["Ga", 2.84, 0.0, 2.84], ["Ga", 0.0, -2.84, 2.84], ["Ga", 2.84, -2.84, 0.0], ["Ga", 0.0, -2.84, -2.84], ["Ga", 2.84, 0.0, -2.84], ["Ga", -2.84, 2.84, 0.0], ["Ga", -2.84, 0.0, 2.84], ["Ga", 0.0, 2.84, 2.84]]}, "notes": {"on all the methods": ["These values are for this defect alone, spread at random, with no clusters or precipitates. The higher concentrations may be far more than the crystal can dissolve.", "Scattering by the defect's spin, or by its hopping between equivalent distortions, is left out.", "Spin–orbit coupling is left out.", "In r²SCAN, the added resistivity at 1e20 per cm³ changes by 0.88% without the finest mesh of wavevectors, by relaxation times, and by 2.9% if the second neighbours' own force constants come from the strain alone.", "In the small supercell, one k-point leaves a force of up to 0.12 eV/Å in r²SCAN on the structure that was relaxed with several. So the defect feels its periodic images strongly there, and the other methods' differences from r²SCAN are less sure.", "The pure crystal's own force constants and scattering rates were calculated once beforehand, in 113 core-hours, which the runs below leave out."], "on r²SCAN": ["Left free, it lost some of the symmetry of r²SCAN's structure in the small supercell, but gained under 1 meV by that. The single k-point lacks that symmetry too and is the likely cause, so it was relaxed again with the symmetry held, and that is the structure used."]}, "run_times": ["r²SCAN relaxation in VASP, 3 runs (64 to 216 atoms): 722 to 2,306 s each on 32 vCPUs (AMD EPYC, Intel Xeon).", "r²SCAN relaxation in VASP (64 atoms): 107 s on 16 vCPUs (Intel Xeon).", "r²SCAN force constants in VASP (64 atoms): 1,526 s on 16 vCPUs (AMD EPYC).", "the change in the force constants, and the supercell's stability, 4 runs: 1 to 2 s each on 4 vCPUs (AMD EPYC, Intel Xeon).", "r²SCAN force constants in VASP, 2 runs (216 atoms): 2,778 to 4,343 s each on 32 vCPUs (AMD EPYC, Intel Xeon).", "the T-matrix, and the Boltzmann equation in phono3py, 3 runs: 266 to 402 s each on 16 vCPUs (AMD EPYC).", "the scattering's phase shifts, for any resonances, 3 runs: 67 to 81 s each on 16 vCPUs (AMD EPYC, Intel Xeon).", "HSE06 relaxation in VASP (64 atoms): 1,034 s on 16 vCPUs (AMD EPYC).", "HSE06 single point, with the orbitals' phases, in VASP (64 atoms): 445 s on 16 vCPUs (Intel Xeon).", "HSE06 force constants in VASP, 2 runs (64 atoms): 1,653 to 2,292 s each on 16 vCPUs (AMD EPYC).", "PBEsol relaxation in VASP (64 atoms): 132 s on 16 vCPUs (Intel Xeon).", "PBEsol force constants in VASP (64 atoms): 559 s on 16 vCPUs (AMD EPYC)."]}